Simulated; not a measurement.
{"formula": "MgBeO2", "space_group": "Pna2_1", "property": "point defect", "of": {"defect": "interstitial H"}, "method": {"name": "r²SCAN supercell at one k-point, searched from several starting structures in PBEsol, corrected for its size, and set against HSE06's band edges", "program": "VASP 6.6.1, with our DFT code for the band edges and the permittivity, and pydefect 0.10.1 for the correction", "known_error": "Hydrogen's levels were 0.07 eV from measured ones on average in eight semiconductors, though in wide gaps it came out deep where a shallow state is also seen; formation energies were 0.5 eV off for Schottky and Frenkel pairs, nearly all in halides, and a like calculation of neutral oxygen vacancies was 0.8 eV off."}, "notes": ["Charges from +1 to −1 were calculated, in a supercell of 128 atoms whose images lie 11.1 Å apart. There, at one mean-value k-point, away from Γ, VASP relaxed twelve defect structures with PBEsol, and then, with r²SCAN, the best at each charge that the defect held. A relaxation stops, often at its first step in the second functional, once it is predicted to gain under 4 meV more in the first or 8 meV in the second, and that gain is counted. One that runs out of steps may have up to 50 meV left. The size correction (after Kumagai and Oba) uses a static permittivity of 6.5 to 7.8 by axis.", "Only its likeliest places were calculated, so a lower one may have been missed. Only the nearest neighbours are listed, so longer bonds may be left out. HSE06 often makes so wide a gap too narrow, by a few tenths of an eV or, in the widest, by over 2 eV, so levels may lie further from one edge or both than is given, and one just inside the true gap may be missed. The edges' error also passes into the formation energies of charged states, and of those with a shallow or localised carrier.", "The remaining notes are on the crystal's structure and ground state.", "The gap in r²SCAN is typically 20 to 30% too narrow, by our tests."], "structure": {"cell": {"a": 5.135, "b": 6.017, "c": 4.679}, "sites": [["Mg", "4a", 0.099, 0.1213, 0], ["Be", "4a", 0.0703, 0.6247, 0.0152], ["O", "4a", 0.0468, 0.5982, 0.3634], ["O", "4a", 0.1083, 0.1504, 0.4261]], "relaxed_in": "r²SCAN", "starting_structure": "a calculated one from the Alexandria database"}, "values": {"host_band_gap_eV": 6.55, "stable_charges": [1, -1], "transition_levels": [{"charges": "+1/-1", "above_valence_band_eV": 4.59, "below_conduction_band_eV": 1.96}], "formation_energy_with_fermi_level_at_valence_band_top_eV": {"+1": -1.48, "0": 3.79, "-1": 7.7}, "formation_energy_with_fermi_level_in_mid_gap_eV": 1.79, "growth_for_these_energies": {"favours_the_defect": "most", "chemical_potentials_from_elements_at_0_K_eV": {"H": -0.71}, "in_equilibrium_with": ["H₂ gas at 1000 K and 1 bar"]}}, "ground_state": {"method": "r²SCAN", "program": "our DFT code", "energy_above_hull_meV_per_atom": 103, "magnetic_order": "none"}, "notes_on_the_results": {"notes": ["Aligned by the mean electrostatic potential, HSE06's valence-band top lies 0.84 eV below r²SCAN's, and its conduction-band bottom 0.15 eV above r²SCAN's, whose gap is 5.56 eV with the supercell's settings. Unless it is said below, a deep level stays put while those edges move, so its depth changes by that edge's shift.", "The level (+1/−1) takes more than one electron at once (negative U), and there the charge 0 lies 0.68 eV higher.", "At a charge of +1, it has 1 O at 0.97 Å. At a charge of −1, it has 3 Mg at 1.69 to 2.05 Å and 1 Be at 1.99 Å.", "H₂ is taken as no richer than at 1000 K and 1 bar, and all else is at 0 K. Steam and hydrogen's other gaseous compounds are counted only as solids at 0 K, so in a crystal that hydrogen reduces easily the true formation energy is higher. With the Fermi level less than 1.48 eV above the valence-band top its energy is below zero, so it would form until it had pushed the Fermi level back."]}, "run_times": {"this_property": ["Our DFT code, r²SCAN single point (16 atoms, 72 k-points): 13 s on 4 vCPUs (Intel Xeon).", "Our DFT code, HSE06 single point with band energies (16 atoms, 36 k-points, bands at 1 k-point): 20 s on 16 vCPUs (Intel Xeon).", "Our DFT code, r²SCAN single point with band energies (16 atoms, 180 k-points, bands at 4 k-points): 17 s on 4 vCPUs (Intel Xeon).", "Our DFT code, r²SCAN DFPT Γ-point phonons, permittivity and Born charges with their ground state (16 atoms, 72 k-points, further k-points of its own for the field's response): 23 s on 16 vCPUs (AMD EPYC).", "pydefect, finite-size charge corrections, 12 runs: 2 to 3 s each on 4 vCPUs (AMD EPYC), summing to 27 s.", "Its runs, timed or not, include those on the perfect crystal, and any on an element, but not those behind its hull of competing phases."]}}